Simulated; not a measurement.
{"formula": "La2CuAu3", "space_group": "Fmmm", "property": "plasma frequency and Fermi velocity", "method": {"name": "r²SCAN", "program": "The DFT code and BoltzTraP2 26.3.1", "known_error": "In our tests on 28 metals, its plasma frequencies missed the measured ones by 13% in the median and were mostly too high, most of all in the magnets Fe and FeSn, at 1.7 and 2.6 times the measured."}, "notes": ["BoltzTraP2 interpolated the bands from 6503 irreducible k-points. The sums over the Fermi surface are at 300 K, without spin–orbit coupling. The plasma frequency is Drude's, unscreened. All electrons are taken to have one mean free path λ, which isn't calculated. Correlations that make electrons heavier are left out."], "values": {"plasma_frequency_eV": 4.46, "rms_fermi_velocity_1e5_m_per_s": 5.26, "resistivity_times_mean_free_path_1e-16_ohm_m2": 14.1, "lowest_plasma_frequency_eV": 3.7, "highest_plasma_frequency_eV": 4.92, "resistivity_times_mean_free_path_along_best_axis_1e-16_ohm_m2": 11.8, "resistivity_times_mean_free_path_along_worst_axis_1e-16_ohm_m2": 19.1}, "structure": {"cell": {"a": 7.581, "b": 9.258, "c": 16.062}, "sites": [["La", "8f", 0.25, 0.25, 0.25], ["La", "8g", 0.2475, 0, 0], ["Cu", "8i", 0, 0, 0.333], ["Au", "8i", 0, 0, 0.1731], ["Au", "16m", 0, 0.2385, 0.4134]], "relaxed_in": "r²SCAN", "starting_structure": "a calculated one from the Alexandria database"}, "ground_state": {"method": "r²SCAN", "program": "dft", "energy_above_hull_meV_per_atom": 0, "magnetic_order": "none"}, "notes_on_the_results": {"notes": ["The plasma frequency is 4.92 eV along c, 4.66 along b and 3.70 along a, with a root mean square of 4.46. On their own k-mesh, these sums have 0.65 states per eV and atom at the Fermi level.", "The resistivity times λ is 11.8 × 10⁻¹⁶ Ω m² along c, 13.2 along b and 19.1 along a, with a harmonic mean of 14.1."]}, "run_times": {"this_property": ["r²SCAN single point with band energies, 20 runs (12 atoms, 189 k-points): from 14 s (bands at 56 k-points) to 2.4 min (bands at 813 k-points) on 16 vCPUs (Intel Xeon), summing to 24 min.", "BoltzTraP2, band interpolation and Boltzmann transport, 5 runs (12 atoms, 7 bands): from 4 s (56 irreducible k-points) to 37 s (2,357 irreducible k-points) on 4 vCPUs, summing to 61 s.", "BoltzTraP2, band interpolation and Boltzmann transport (12 atoms, 7 bands, 6,503 irreducible k-points): 2.1 min on 32 vCPUs (AMD EPYC).", "Together these used 7.6 vCPU-hours."]}}